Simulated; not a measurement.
{"formula": "Ti3Co2Al", "space_group": "P4/mmm", "property": "orbital make-up of the electronic states", "method": {"name": "r²SCAN, with Löwdin's projections of the states", "program": "our DFT code", "known_error": "In our tests on 61 crystals, our DFT code and VASP agreed within 0.05 eV on a centre and 1 point on a share nine times in ten, but another choice of orbitals often changes a share by 10 to 60% of itself, and typically moves a centre by 0.1 eV, or by 0.3 for an early metal's d and 0.7 for a metal's p."}, "notes": ["Our DFT code projects the states on free atoms' orbitals, made orthogonal by Löwdin's method, and our own script averages over energy, so counts and shares are approximate.", "A shell's centre is the mean energy of the middle 80% of its filled states, over all its element's atoms, and its marks are the means around their 10% and 90% points. Its count includes its share of the bonds, so a formally empty shell has one too.", "Energies are from the Fermi level, and states are counted down to −12 eV, or −17 for Ti 3d and Al 3p. A shell may have gaps between its marks, so its centre is a mean and needn't be a level. Weight in a distant band can pull a mark far out, and the centre too.", "Densities of states are of both spins, and are converged to about 5%, except beside narrow peaks and in dips. Those at the Fermi level are averaged over about 0.1 eV, so beside a steep edge they take in its tail.", "The rest of the states lies in shells that aren't named, such as most elements' outer s, or in no orbital, as between the atoms. Most metals' empty p shells aren't projected on, so their neighbours' counts and shares take in part of that weight.", "The remaining notes are on the crystal's structure and ground state.", "r²SCAN puts the magnetic metals Cr, Fe and Co too low in energy beside many of their compounds, so one that has been made can seem unstable, most of all where that element is among its competing phases.", "r²SCAN can give a metal moments that are too large, or that the real one lacks, and can choose the wrong order."], "values": {"filled_shells": {"Ti 3d": {"electrons_per_atom": 3.0, "centre_eV": -2.09, "lower_mark_eV": -4.2, "upper_mark_eV": -0.4}, "Co 3d": {"electrons_per_atom": 7.8, "centre_eV": -2.7, "lower_mark_eV": -4.1, "upper_mark_eV": -1.5}, "Al 3p": {"electrons_per_atom": 2.5, "centre_eV": -3.13, "lower_mark_eV": -6.5, "upper_mark_eV": -1.1}}, "states_at_the_fermi_level_per_eV_per_atom": 0.56, "mean_states_per_eV_per_atom_in_ranges_from_the_fermi_level": {"−1.5 to 0 eV": 0.65, "−0.3 to 0 eV": 0.4, "0 to 0.3 eV": 0.88, "0 to 1.5 eV": 1.25}, "shares_at_the_fermi_level_percent": {"Ti 3d": 77, "Co 3d": 11, "Al 3p": 2, "the rest": 10}, "states_at_the_fermi_level_per_eV_per_atom_of_its_element": {"Ti 3d": 0.87, "Co 3d": 0.18, "Al 3p": 0.071}}, "structure": {"cell": {"a": 3.014, "c": 9.426}, "sites": [["Ti", "1a", 0, 0, 0], ["Ti", "2g", 0, 0, 0.313], ["Co", "2h", 0.5, 0.5, 0.1585], ["Al", "1d", 0.5, 0.5, 0.5]], "relaxed_in": "r²SCAN", "starting_structure": "a guess, made by putting other elements into a known structure and scaling its cell"}, "ground_state": {"method": "r²SCAN", "program": "our DFT code", "energy_above_hull_meV_per_atom": 48, "magnetic_order": "ferromagnetic"}, "notes_on_the_results": {"notes": ["Within 1.5 eV of the Fermi level the density of states, per eV and atom and averaged over about 0.1 eV, is highest (2.08) at +1.20 eV. Within 1.5 eV of the Fermi level it is lowest (0.37) at −0.20 eV."]}, "run_times": {"this_property": ["Our DFT code, r²SCAN single point with density of states (6 atoms, 576 k-points, 3,388-point k-mesh for the density of states, spin-polarised): 21 s on 16 vCPUs (AMD EPYC)."]}}